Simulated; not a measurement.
{"formula": "NiReF6", "space_group": "R-3", "property": "electric field gradients and quadrupole couplings", "method": {"name": "r²SCAN+U (U = 2.4 eV on Ni)", "program": "our DFT code", "known_error": "In our tests on 74 crystals, none a known magnet or with a U, 83 quadrupole couplings lay typically 10% from the measured ones, but small ones can be far off, and in four salts with nearly degenerate d orbitals Fe's Mössbauer splittings were mostly 1.6 to 3 times too large."}, "notes": ["The gradients are for atoms at rest. Vzz is the tensor's principal value of largest size. A coupling is the size of eQVzz/h, for the isotope's tabulated quadrupole moment Q (Stone, IAEA, INDC(NDS)-0833, 2021). The gradients are calculated with harder PAW data than usual, which can change the gradients at elements other than Re by about a tenth.", "Spin–orbit coupling is left out, which can move the gradients at and beside Re. In our tests it moved some heavy elements' by next to nothing, and Bi's in Bi₂Se₃ by over half.", "The gradient at Ni is less sure than the known error says. In our repeats of gradients over 0.3 × 10²¹ V/m² that passed our other checks, our DFT code's and VASP's sizes differed by over a quarter at 17 of 48 sites of Ni and 12 of 44 of Ir, against 4% of all others.", "The gradients are those of the magnetic state, whose order, uneven filling of the orbitals or slight distortion can give a site a gradient or an asymmetry that the structure's symmetry forbids. Where it makes a site's atoms differ, the largest is given. An NQR line leaves out the hyperfine field of that order, which would split it.", "The remaining notes are on the crystal's structure and ground state.", "With spin–orbit coupling a gap in r²SCAN+U is usually too narrow, so it needn't be nearer the real one than the gap without.", "The magnetic orders were compared without spin–orbit coupling, which is strong on Re, and can change which is lowest.", "r²SCAN+U can choose the wrong magnetic order, or give one to a crystal that really has none."], "caution": "The crystal's structure or ground state is in some doubt; see the notes after the results.", "structure": {"cell": {"a": 5.013, "c": 13.819}, "sites": [["Ni", "3a", 0, 0, 0], ["Re", "3b", 0, 0, 0.5], ["F", "18f", 0.0044, 0.3611, 0.2491]], "relaxed_in": "r²SCAN+U (U = 2.4 eV on Ni)", "starting_structure": "a calculated one, made by putting other elements into a structure from the Materials Project or the Crystallography Open Database and relaxing it with the learned potential PET-OMat"}, "values": {"sites": {"Ni": {"Vzz_1e21_V_per_m2": -0.22, "asymmetry": 0.0, "isotope": "61Ni", "quadrupole_coupling_size_MHz": 0.872, "highest_NQR_line_MHz": 0.436}, "Re": {"Vzz_1e21_V_per_m2": -2.24, "asymmetry": 0.0, "Vzz_axis": "along c", "isotope": "187Re", "quadrupole_coupling_size_MHz": 105, "highest_NQR_line_MHz": 31.5}, "F": {"Vzz_1e21_V_per_m2": 13.2, "asymmetry": 0.29}}}, "ground_state": {"method": "r²SCAN+U", "program": "our DFT code", "energy_above_hull_meV_per_atom": 0, "magnetic_order": "ferrimagnetic"}, "notes_on_the_results": {"notes": ["By Löwdin's projections, Re's d orbitals hold 4.63 electrons, and dxy + dx²−y² − (dxz + dyz)/2 − dz² is 0.00, with z along the axis of Vzz. These counts move charge from anions to cations, so they compare only between sites with like neighbours, and to about 0.03 electron. A positive imbalance makes Vzz more positive, but uneven p orbitals, which aren't counted, often outweigh it.", "The remaining notes are on the crystal's structure and ground state.", "The crystal has moments on Re, which has no U, and in our tests on such compounds the gap in r²SCAN+U was typically a third of HSE06's."]}, "run_times": {"this_property": ["Our DFT code, r²SCAN+U single point with electric field gradients (8 atoms, 432 k-points, spin-polarised, 800 eV cutoff): 89 s on 4 vCPUs (Intel Xeon).", "Our DFT code, r²SCAN+U single point (8 atoms, 432 k-points, spin-polarised): 36 s on 4 vCPUs (AMD EPYC).", "Together these used 8.3 vCPU-minutes."]}}